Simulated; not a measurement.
{"formula": "Ag2HgGeSe2S2", "space_group": "Fmm2", "property": "Seebeck coefficient against doping and temperature", "of": {"carriers": "holes"}, "method": {"name": "Boltzmann equation at a constant relaxation time, on HSE06's bands with spin–orbit coupling", "program": "The DFT code and BoltzTraP2 26.3.1", "known_error": "In our tests on 16 doped crystals with gaps under 1 eV in r²SCAN, it missed 66 measured coefficients by 20 μV/K in the median, and nine in ten by under 70. Our tests had bands that were fitted to HSE06's levels at fewer k-points."}, "notes": ["Each mass is that of one parabolic band with as many holes and the same conductivity or Seebeck coefficient. Those are of the holes alone, and count the undoped crystal's own among them.", "The values without an axis are for grains of all orientations side by side.", "While one sign of carrier conducts, the coefficient depends on how the relaxation time changes with energy, and not on its length. The second set of values has scattering in proportion to the density of states, which in doped crystals missed measurements by more, nearly always falling short, and sometimes had the wrong sign.", "The highest power factor is sought among the dopings of 10¹⁷ to 10²¹ per cm³ that give the coefficient the carriers' own sign, and leave the Fermi level within 0.5 eV of the gap.", "Doping only moves the Fermi level in the static crystal's bands, which is crude at 10²¹ per cm³. Phonon drag and polarons are left out, and whether the crystal can be so doped or so heated isn't calculated.", "The remaining notes are on the crystal's structure and ground state.", "r²SCAN+rVV10 puts Cu's and Ag's filled d levels too high, so such a compound's gap is typically 0.6 to 1.1 eV too narrow, and can close."], "caution": "Some of these results are doubtful; see the notes after them.", "structure": {"cell": {"a": 8.003, "b": 8.258, "c": 11.81}, "sites": [["Ag", "8b", 0.25, 0.25, 0], ["Hg", "4a", 0, 0, 0.2383], ["Ge", "4a", 0, 0, 0.7311], ["Se", "8c", 0, 0.2259, 0.855], ["S", "8d", 0.2241, 0, 0.6176]], "relaxed_in": "r²SCAN+rVV10", "starting_structure": "a calculated one from the Open Quantum Materials Database"}, "values": {"net_doping_per_cm3": [1e+18, 1e+19, 1e+20, 1e+21], "seebeck_coefficient_microvolt_per_K": {"300 K": [535, 343, 187, 75], "600 K": [679, 482, 292, 126], "900 K": [392, 535, 344, 160]}, "seebeck_coefficient_with_scattering_by_density_of_states_microvolt_per_K": {"300 K": [407, 216, 69, 51], "600 K": [529, 360, 180, 79], "900 K": [-499, 227, 252, 108]}, "seebeck_coefficient_by_axis_microvolt_per_K": {"a": {"300 K": [535, 344, 189, 74], "600 K": [676, 479, 289, 118], "900 K": [553, 528, 334, 146]}, "b": {"300 K": [592, 400, 229, 88], "600 K": [720, 525, 331, 158], "900 K": [14, 570, 391, 206]}, "c": {"300 K": [517, 325, 164, 75], "600 K": [667, 471, 284, 142], "900 K": [230, 542, 357, 186]}}, "conductivity_over_relaxation_time_1e18_per_ohm_m_s": {"300 K": [0.044, 0.43, 3.8, 28], "600 K": [0.032, 0.32, 3.1, 26], "900 K": [0.039, 0.28, 2.7, 24]}, "conductivity_over_relaxation_time_by_axis_1e18_per_ohm_m_s": {"a": {"300 K": [0.099, 0.97, 8.4, 64], "600 K": [0.072, 0.72, 6.9, 58], "900 K": [0.072, 0.6, 5.9, 51]}, "b": {"300 K": [0.0079, 0.079, 0.84, 8.5], "600 K": [0.0086, 0.086, 0.87, 8.9], "900 K": [0.021, 0.092, 0.91, 9.4]}, "c": {"300 K": [0.025, 0.25, 2.0, 11], "600 K": [0.016, 0.16, 1.5, 12], "900 K": [0.023, 0.14, 1.3, 12]}}, "undoped_seebeck_coefficient_microvolt_per_K": {"600 K": -478, "900 K": -316}, "undoped_seebeck_coefficient_with_scattering_by_density_of_states_microvolt_per_K": {"600 K": -666, "900 K": -426}, "undoped_seebeck_coefficient_by_axis_microvolt_per_K": {"a": {"600 K": -226, "900 K": -143}, "b": {"600 K": -666, "900 K": -440}, "c": {"600 K": -581, "900 K": -388}}, "undoped_conductivity_over_relaxation_time_1e18_per_ohm_m_s": {"600 K": 0.0018, "900 K": 0.049}, "undoped_conductivity_over_relaxation_time_by_axis_1e18_per_ohm_m_s": {"a": {"600 K": 0.002, "900 K": 0.054}, "b": {"600 K": 0.0019, "900 K": 0.053}, "c": {"600 K": 0.0015, "900 K": 0.041}}, "undoped_carriers_of_each_sign_per_cm3": {"600 K": 7600000000000000.0, "900 K": 2.4e+17}, "fermi_level_below_the_valence_band_top_eV": {"300 K": [-0.08, -0.02, 0.05, 0.17], "600 K": [-0.25, -0.13, -0.01, 0.15], "900 K": [-0.45, -0.27, -0.09, 0.12]}, "conductivity_mass_in_electron_masses": {"300 K": [0.64, 0.65, 0.75, 1.0], "600 K": [0.87, 0.88, 0.91, 1.1], "900 K": [1.0, 1.0, 1.0, 1.2]}, "seebeck_mass_in_electron_masses": {"300 K": [1.4, 1.4, 1.9, 2.6], "600 K": [2.1, 2.1, 2.2, 2.4], "900 K": [2.2, 2.2, 2.2, 2.2]}, "highest_power_factor_over_relaxation_time_1e10_W_per_m_K2_s": {"300 K": 18, "600 K": 43, "900 K": 62}, "doping_at_that_power_factor_per_cm3": {"300 K": 5e+20, "600 K": 7e+20, "900 K": 9e+20}, "seebeck_coefficient_at_that_power_factor_microvolt_per_K": {"300 K": 107, "600 K": 152, "900 K": 169}, "gap_of_these_bands_eV": 0.82}, "ground_state": {"method": "r²SCAN+rVV10", "program": "dft", "energy_above_hull_meV_per_atom": 28, "magnetic_order": "none"}, "notes_on_the_results": {"notes": ["HSE06's levels were calculated at every k-point. A rough fit to them, from r²SCAN's bands, served only to choose the first of those k-points.", "The bands have a gap of 0.82 eV, against a gap of 0.23 eV in r²SCAN with spin–orbit coupling. HSE06 was made self-consistent on a thin k-mesh, which can widen a narrow gap by about 0.05 eV.", "Within 0.3 eV of their top, the valence bands have maxima at Γ (one valley), at the zone-boundary point k = (1, 0, 0) (one valley, 0.06 eV lower) and at Γ (one valley, 0.13 eV lower). Here k is in the reciprocal axes of the conventional cell. Valleys with a barrier of under 15 meV between them count as one. Where two bands cross, the interpolation can make the crossing look like a valley.", "The sums count the calculated bands' states within 1.2 eV of the band edges, with BoltzTraP2's limit on the Fermi function's argument (fd._FD_XMAX) set to 60. For the second set, our script finds the mean squared velocity at each energy in bins of 0.005 meV, on up to eight randomly shifted k-meshes.", "BoltzTraP2 interpolated the bands from 256 k-points that symmetry leaves distinct, and misses further points near the edges by about 1 meV. As a check, the sums were repeated with those further points in the interpolation, with other random shifts. That changes the given tables of Seebeck coefficients and conductivities by 1% or less, with a coefficient's size taken as at least 86 μV/K and at most 500.", "The undoped crystal's own electrons and holes change the coefficient by 10 μV/K or more up to 10¹⁸ per cm³ at 900 K, and the second set's often at heavier doping and lower temperature too. Those values hang on the gap, and on giving electrons and holes the same relaxation time.", "The undoped values hang on the gap, and the coefficient above all on the assumption that electrons and holes have the same relaxation time. At 600 K they hold only for a perfect crystal, since a real one's defects can outnumber so few carriers. At 300 K so few carriers cross the gap that they aren't given."]}, "run_times": {"this_property": ["r²SCAN single point, 2 runs (8 atoms): 12 s (4×4×4 k-mesh) and 18 s (200 k-points) on 4 vCPUs (AMD EPYC).", "r²SCAN single point with band energies, 3 runs (8 atoms, 128 k-points): from 12 s (bands at 8 k-points) to 35 s (bands at 110 k-points) on 4 vCPUs (AMD EPYC), summing to 59 s.", "r²SCAN+SOC single point with band energies, 9 runs (8 atoms, 96 k-points): from 14 s (bands at 4 k-points) to 46 s (bands at 104 k-points) on 16 vCPUs (AMD EPYC), summing to 3.6 min.", "Gaussian-process model of a hybrid's correction to the bands, 3 runs: 1 to 2 s each on 4 vCPUs (AMD EPYC), summing to 5 s.", "HSE06+SOC single point with band energies, 4 runs (8 atoms, 16 k-points, light settings): from 2.8 min (bands at 16 k-points) to 29 min (bands at 149 k-points) on 16 vCPUs, summing to 63 min.", "BoltzTraP2, band interpolation and Boltzmann transport, 2 runs (8 atoms, 8 bands): 21 s (288 irreducible k-points) and 26 s (256 irreducible k-points) on 4 vCPUs (AMD EPYC).", "BoltzTraP2, band interpolation and search for valleys (8 atoms, 8 bands, 256 irreducible k-points): 12 s on 4 vCPUs (AMD EPYC).", "Together these used 18 vCPU-hours."]}}